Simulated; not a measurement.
{"material": "amorphous Ti₀.₉Ta₀.₁O₂.₀₅ on GaN", "family": "amorphous insulators on GaN and silicon carbide", "design": {"channel": "GaN", "host": "Ti", "guest": "Ta", "share": 0.1, "nitrogen": 0}, "what": "one periodic stack of amorphous Ti₀.₉Ta₀.₁O₂.₀₅ and GaN(0001), with two interfaces", "formula": "Ga120Ta4Ti32H18N120O83", "method": "Quenched from the melt with the learned potential PET-MAD, and partly relaxed in r²SCAN with the channel's inner planes held. The barriers use this stack's line-up, HSE06 edges for the channel, and dielectric-dependent PBE0 edges for the vibrating glass. The channel is two mirrored halves, whose backs are capped with hydrogen and face each other across a gap.", "check_against_measurements": {"summary": "Barriers for holes were compared with 18 photoemission values from three groups, mostly of simple oxides on GaN. A change of insulator within one group's values was 0.63 eV off, against 1.03 eV for predicting no change, but among the metal oxides alone it was hardly better than predicting no change. Barriers for electrons failed the same check (1.6 eV off, no better than no change), and oxynitrides, the interface's own dipole and the other properties are unchecked.", "properties": {"barrier for holes": {"bar": "missed, with an error in a change of 0.63 eV, where 0.5 was allowed and predicting no change gives 1.03", "least_change_taken_as_resolved": "0.65 eV"}}, "failed": {"barrier for electrons": "an error in a change of 1.63 eV, against a bar of 0.50 and 1.60 for predicting no change"}}, "known_limit": "Against 12 measured cases on GaN and SiC, ten of this method's conduction edges were within about 0.8 eV, as often high as low. MgO's was about 3 eV too low, and that of an oxide of Al and Ti 1.5 eV too high. So a change in the barrier for electrons between insulators was no better than predicting none.", "caveats": ["By our own rule, a cell is partly crystallised if its cations' strongest Bragg peak is over half a perfect crystal's. Glassy ones have 0.15 to 0.4 of it, and some lie between.", "The hybrid's gaps of these glasses can miss those of real films by about 2 eV either way. Silica's is 9.9 eV against a measured 8.9 (Afanas'ev and Stesmans, 2000), and MgO's barriers on GaN are 2.3 eV for holes and 0.1 for electrons, against a measured 1.2 and 2.8 (Supardan and colleagues, 2019)."], "against_photoemission": "This very pair wasn't compared. In the check's TiO₂ on GaN, the insulator's conduction edge over the channel's valence edge is 0.53 eV above one group's measured value, and the barrier for holes is 0.34 eV above one group's measured value. This design may miss by another amount.", "quench_ps": 13.8, "partly_crystallised": false, "strongest_bragg_peak_of_the_cations": 0.219, "barriers_ev": {"electrons": 0.765, "holes": 0.737}, "r2scan_gap_at_one_k_point_ev": 2.409, "largest_force_left_ev_angstrom": 0.124, "structure_from_learned_potential": {"lattice_angstrom": [[9.567, 5.524, 0.0], [-9.567, 5.524, 0.0], [0.0, 0.0, 46.077]], "sites_fractional": [["Ga", 0.9981, 0.499, 0.6096], ["Ga", 0.1641, 0.8329, 0.6087], ["Ga", 0.9961, 0.9966, 0.6083], ["Ga", 0.1661, 0.3362, 0.6087], ["Ga", 0.3365, 0.666, 0.6111], ["Ga", 0.3334, 0.1658, 0.609], ["Ga", 0.4972, 0.4964, 0.6083], ["Ga", 0.6657, 0.8336, 0.6093], ["Ga", 0.4951, 0.9961, 0.6085], ["Ga", 0.6678, 0.3342, 0.6084], ["Ga", 0.8333, 0.6643, 0.6088], ["Ga", 0.8357, 0.1683, 0.6083], ["N", 0.1689, 0.6659, 0.597], ["N", 0.3309, 0.9983, 0.5947], ["N", 0.1646, 0.1665, 0.5962], ["N", 0.3327, 0.5014, 0.5945], ["N", 0.4986, 0.8308, 0.5951], ["N", 0.5, 0.3315, 0.5948], ["N", 0.6656, 0.6661, 0.5962], ["N", 0.8312, 0.9996, 0.5947], ["N", 0.6648, 0.1636, 0.5962], ["N", 0.8346, 0.5, 0.5941], ["N", 0.9976, 0.832, 0.5941], ["N", 0.9993, 0.3345, 0.5943], ["Ga", 0.1673, 0.6662, 0.5535], ["Ga", 0.3329, 0.9997, 0.5525], ["Ga", 0.1664, 0.1668, 0.553], ["Ga", 0.3332, 0.5008, 0.5526], ["Ga", 0.4995, 0.8323, 0.5528], ["Ga", 0.5001, 0.3331, 0.5525], ["Ga", 0.6668, 0.6668, 0.5531], ["Ga", 0.8329, 0.9998, 0.5525], ["Ga", 0.6665, 0.1662, 0.5529], ["Ga", 0.834, 0.5003, 0.5524], ["Ga", 0.9996, 0.833, 0.5523], ["Ga", 0.0001, 0.3339, 0.5524], ["N", 0.0, 0.5, 0.5387], ["N", 0.1667, 0.8333, 0.5387], ["N", 0.0, 0.0, 0.5387], ["N", 0.1667, 0.3333, 0.5387], ["N", 0.3333, 0.6667, 0.5387], ["N", 0.3333, 0.1667, 0.5387], ["N", 0.5, 0.5, 0.5387], ["N", 0.6667, 0.8333, 0.5387], ["N", 0.5, 0.0, 0.5387], ["N", 0.6667, 0.3333, 0.5387], ["N", 0.8333, 0.6667, 0.5387], ["N", 0.8333, 0.1667, 0.5387], ["Ga", 0.0, 0.5, 0.4962], ["Ga", 0.1667, 0.8333, 0.4962], ["Ga", 0.0, 0.0, 0.4962], ["Ga", 0.1667, 0.3333, 0.4962], ["Ga", 0.3333, 0.6667, 0.4962], ["Ga", 0.3333, 0.1667, 0.4962], ["Ga", 0.5, 0.5, 0.4962], ["Ga", 0.6667, 0.8333, 0.4962], ["Ga", 0.5, 0.0, 0.4962], ["Ga", 0.6667, 0.3333, 0.4962], ["Ga", 0.8333, 0.6667, 0.4962], ["Ga", 0.8333, 0.1667, 0.4962], ["N", 0.1667, 0.6667, 0.4823], ["N", 0.3333, 1.0, 0.4823], ["N", 0.1667, 0.1667, 0.4823], ["N", 0.3333, 0.5, 0.4823], ["N", 0.5, 0.8333, 0.4823], ["N", 0.5, 0.3333, 0.4823], ["N", 0.6667, 0.6667, 0.4823], ["N", 0.8333, 1.0, 0.4823], ["N", 0.6667, 0.1667, 0.4823], ["N", 0.8333, 0.5, 0.4823], ["N", 0.0, 0.8333, 0.4823], ["N", 1.0, 0.3333, 0.4823], ["Ga", 0.1667, 0.6667, 0.4398], ["Ga", 0.3333, 1.0, 0.4398], ["Ga", 0.1667, 0.1667, 0.4398], ["Ga", 0.3333, 0.5, 0.4398], ["Ga", 0.5, 0.8333, 0.4398], ["Ga", 0.5, 0.3333, 0.4398], ["Ga", 0.6667, 0.6667, 0.4398], ["Ga", 0.8333, 1.0, 0.4398], ["Ga", 0.6667, 0.1667, 0.4398], ["Ga", 0.8333, 0.5, 0.4398], ["Ga", 0.0, 0.8333, 0.4398], ["Ga", 1.0, 0.3333, 0.4398], ["N", 0.0, 0.5, 0.4259], ["N", 0.1667, 0.8333, 0.4259], ["N", 0.0, 0.0, 0.4259], ["N", 0.1667, 0.3333, 0.4259], ["N", 0.3333, 0.6667, 0.4259], ["N", 0.3333, 0.1667, 0.4259], ["N", 0.5, 0.5, 0.4259], ["N", 0.6667, 0.8333, 0.4259], ["N", 0.5, 0.0, 0.4259], ["N", 0.6667, 0.3333, 0.4259], ["N", 0.8333, 0.6667, 0.4259], ["N", 0.8333, 0.1667, 0.4259], ["Ga", 0.0, 0.5, 0.3835], ["Ga", 0.1667, 0.8333, 0.3835], ["Ga", 0.0, 0.0, 0.3835], ["Ga", 0.1667, 0.3333, 0.3835], ["Ga", 0.3333, 0.6667, 0.3835], ["Ga", 0.3333, 0.1667, 0.3835], ["Ga", 0.5, 0.5, 0.3835], ["Ga", 0.6667, 0.8333, 0.3835], ["Ga", 0.5, 0.0, 0.3835], ["Ga", 0.6667, 0.3333, 0.3835], ["Ga", 0.8333, 0.6667, 0.3835], ["Ga", 0.8333, 0.1667, 0.3835], ["N", 0.1667, 0.6667, 0.3696], ["N", 0.3333, 1.0, 0.3696], ["N", 0.1667, 0.1667, 0.3696], ["N", 0.3333, 0.5, 0.3696], ["N", 0.5, 0.8333, 0.3696], ["N", 0.5, 0.3333, 0.3696], ["N", 0.6667, 0.6667, 0.3696], ["N", 0.8333, 1.0, 0.3696], ["N", 0.6667, 0.1667, 0.3696], ["N", 0.8333, 0.5, 0.3696], ["N", 0.0, 0.8333, 0.3696], ["N", 1.0, 0.3333, 0.3696], ["H", 0.3333, 1.0, 0.3474], ["H", 0.1667, 0.1667, 0.3474], ["H", 0.3333, 0.5, 0.3474], ["H", 0.5, 0.8333, 0.3474], ["H", 0.6667, 0.6667, 0.3474], ["H", 0.6667, 0.1667, 0.3474], ["H", 0.8333, 0.5, 0.3474], ["H", 0.0, 0.8333, 0.3474], ["H", 1.0, 0.3333, 0.3474], ["Ga", 0.9976, 0.4994, 0.0021], ["Ga", 0.1642, 0.8324, 0.0001], ["Ga", 0.0022, 0.0034, 0.0024], ["Ga", 0.168, 0.338, 0.0], ["Ga", 0.3305, 0.67, 0.0019], ["Ga", 0.3315, 0.1662, 0.0006], ["Ga", 0.4996, 0.5122, 0.9987], ["Ga", 0.6745, 0.8354, 0.0013], ["Ga", 0.5015, 0.9998, 0.994], ["Ga", 0.6619, 0.3326, 0.9995], ["Ga", 0.8311, 0.664, 0.0013], ["Ga", 0.8371, 0.1682, 0.0002], ["N", 0.1613, 0.6675, 0.0152], ["N", 0.337, 0.9988, 0.0128], ["N", 0.1694, 0.1725, 0.0146], ["N", 0.3327, 0.5032, 0.0146], ["N", 0.5044, 0.838, 0.012], ["N", 0.4974, 0.3394, 0.0121], ["N", 0.667, 0.6666, 0.015], ["N", 0.8358, 0.0036, 0.0153], ["N", 0.6654, 0.1651, 0.0116], ["N", 0.829, 0.4955, 0.0152], ["N", 0.9973, 0.833, 0.0144], ["N", 0.0011, 0.3343, 0.0146], ["Ga", 0.1656, 0.6669, 0.0569], ["Ga", 0.3347, 0.9994, 0.0555], ["Ga", 0.1676, 0.1681, 0.0567], ["Ga", 0.3335, 0.5, 0.0565], ["Ga", 0.5011, 0.8354, 0.0554], ["Ga", 0.5, 0.3349, 0.0555], ["Ga", 0.6664, 0.6661, 0.0568], ["Ga", 0.8337, 0.0006, 0.057], ["Ga", 0.6659, 0.1657, 0.0551], ["Ga", 0.8325, 0.499, 0.0568], ["Ga", 0.9997, 0.8328, 0.0565], ["Ga", 0.0004, 0.3332, 0.0566], ["N", 0.0, 0.5, 0.0703], ["N", 0.1667, 0.8333, 0.0703], ["N", 0.0, 0.0, 0.0703], ["N", 0.1667, 0.3333, 0.0703], ["N", 0.3333, 0.6667, 0.0703], ["N", 0.3333, 0.1667, 0.0703], ["N", 0.5, 0.5, 0.0703], ["N", 0.6667, 0.8333, 0.0703], ["N", 0.5, 0.0, 0.0703], ["N", 0.6667, 0.3333, 0.0703], ["N", 0.8333, 0.6667, 0.0703], ["N", 0.8333, 0.1667, 0.0703], ["Ga", 0.0, 0.5, 0.1127], ["Ga", 0.1667, 0.8333, 0.1127], ["Ga", 0.0, 0.0, 0.1127], ["Ga", 0.1667, 0.3333, 0.1127], ["Ga", 0.3333, 0.6667, 0.1127], ["Ga", 0.3333, 0.1667, 0.1127], ["Ga", 0.5, 0.5, 0.1127], ["Ga", 0.6667, 0.8333, 0.1127], ["Ga", 0.5, 0.0, 0.1127], ["Ga", 0.6667, 0.3333, 0.1127], ["Ga", 0.8333, 0.6667, 0.1127], ["Ga", 0.8333, 0.1667, 0.1127], ["N", 0.1667, 0.6667, 0.1266], ["N", 0.3333, 1.0, 0.1266], ["N", 0.1667, 0.1667, 0.1266], ["N", 0.3333, 0.5, 0.1266], ["N", 0.5, 0.8333, 0.1266], ["N", 0.5, 0.3333, 0.1266], ["N", 0.6667, 0.6667, 0.1266], ["N", 0.8333, 1.0, 0.1266], ["N", 0.6667, 0.1667, 0.1266], ["N", 0.8333, 0.5, 0.1266], ["N", 0.0, 0.8333, 0.1266], ["N", 1.0, 0.3333, 0.1266], ["Ga", 0.1667, 0.6667, 0.1691], ["Ga", 0.3333, 1.0, 0.1691], ["Ga", 0.1667, 0.1667, 0.1691], ["Ga", 0.3333, 0.5, 0.1691], ["Ga", 0.5, 0.8333, 0.1691], ["Ga", 0.5, 0.3333, 0.1691], ["Ga", 0.6667, 0.6667, 0.1691], ["Ga", 0.8333, 1.0, 0.1691], ["Ga", 0.6667, 0.1667, 0.1691], ["Ga", 0.8333, 0.5, 0.1691], ["Ga", 0.0, 0.8333, 0.1691], ["Ga", 1.0, 0.3333, 0.1691], ["N", 0.0, 0.5, 0.183], ["N", 0.1667, 0.8333, 0.183], ["N", 0.0, 0.0, 0.183], ["N", 0.1667, 0.3333, 0.183], ["N", 0.3333, 0.6667, 0.183], ["N", 0.3333, 0.1667, 0.183], ["N", 0.5, 0.5, 0.183], ["N", 0.6667, 0.8333, 0.183], ["N", 0.5, 0.0, 0.183], ["N", 0.6667, 0.3333, 0.183], ["N", 0.8333, 0.6667, 0.183], ["N", 0.8333, 0.1667, 0.183], ["Ga", 0.0, 0.5, 0.2255], ["Ga", 0.1667, 0.8333, 0.2255], ["Ga", 0.0, 0.0, 0.2255], ["Ga", 0.1667, 0.3333, 0.2255], ["Ga", 0.3333, 0.6667, 0.2255], ["Ga", 0.3333, 0.1667, 0.2255], ["Ga", 0.5, 0.5, 0.2255], ["Ga", 0.6667, 0.8333, 0.2255], ["Ga", 0.5, 0.0, 0.2255], ["Ga", 0.6667, 0.3333, 0.2255], ["Ga", 0.8333, 0.6667, 0.2255], ["Ga", 0.8333, 0.1667, 0.2255], ["N", 0.1667, 0.6667, 0.2394], ["N", 0.3333, 1.0, 0.2394], ["N", 0.1667, 0.1667, 0.2394], ["N", 0.3333, 0.5, 0.2394], ["N", 0.5, 0.8333, 0.2394], ["N", 0.5, 0.3333, 0.2394], ["N", 0.6667, 0.6667, 0.2394], ["N", 0.8333, 1.0, 0.2394], ["N", 0.6667, 0.1667, 0.2394], ["N", 0.8333, 0.5, 0.2394], ["N", 0.0, 0.8333, 0.2394], ["N", 1.0, 0.3333, 0.2394], ["H", 0.3333, 1.0, 0.2615], ["H", 0.1667, 0.1667, 0.2615], ["H", 0.3333, 0.5, 0.2615], ["H", 0.5, 0.8333, 0.2615], ["H", 0.6667, 0.6667, 0.2615], ["H", 0.6667, 0.1667, 0.2615], ["H", 0.8333, 0.5, 0.2615], ["H", 0.0, 0.8333, 0.2615], ["H", 1.0, 0.3333, 0.2615], ["O", 0.9794, 0.4762, 0.65], ["O", 0.6967, 0.358, 0.6475], ["O", 0.5382, 0.0351, 0.7566], ["Ti", 0.9817, 0.3246, 0.9321], ["O", 0.373, 0.6762, 0.8291], ["Ti", 0.3253, 0.8865, 0.7447], ["O", 0.3166, 0.1361, 0.9611], ["O", 0.1776, 0.3772, 0.9601], ["Ti", 0.4517, 0.1612, 0.9319], ["O", 0.07, 0.3749, 0.796], ["O", 0.291, 0.6705, 0.9638], ["O", 0.9507, 0.8689, 0.7469], ["Ti", 0.3938, 0.3659, 0.8853], ["O", 0.7355, 0.8407, 0.9633], ["Ti", 0.8294, 0.0014, 0.6707], ["O", 0.9994, 0.3033, 0.8515], ["Ti", 0.5017, 0.6225, 0.8264], ["O", 0.7167, 0.9543, 0.9203], ["Ti", 0.725, 0.9625, 0.8435], ["O", 0.986, 0.1771, 0.6978], ["Ti", 0.9642, 0.7034, 0.7366], ["O", 0.4372, 0.8793, 0.7104], ["O", 0.6605, 0.4818, 0.8198], ["O", 0.711, 0.6346, 0.7412], ["O", 0.1303, 0.8283, 0.6478], ["O", 0.9578, 0.4625, 0.9623], ["O", 0.6529, 0.7763, 0.8427], ["Ti", 0.917, 0.0077, 0.7358], ["O", 0.6736, 0.0183, 0.688], ["O", 0.3838, 0.4933, 0.9086], ["O", 0.2909, 0.0258, 0.9137], ["O", 0.6599, 0.4664, 0.6948], ["O", 0.3735, 0.6722, 0.653], ["O", 0.8742, 0.7164, 0.7933], ["Ti", 0.7241, 0.0728, 0.779], ["Ti", 0.8671, 0.7403, 0.8939], ["Ti", 0.6092, 0.728, 0.9353], ["O", 0.9044, 0.527, 0.7506], ["O", 0.8893, 0.0108, 0.8612], ["O", 0.1462, 0.9864, 0.693], ["Ti", 0.3203, 0.1361, 0.6857], ["O", 0.1393, 0.838, 0.9606], ["Ti", 0.4013, 0.8408, 0.8138], ["O", 0.1282, 0.4897, 0.9155], ["O", 0.073, 0.1638, 0.7519], ["O", 0.955, 0.9589, 0.648], ["Ti", 0.4753, 0.1966, 0.7573], ["Ti", 0.7535, 0.7504, 0.772], ["O", 0.5993, 0.9705, 0.8709], ["Ti", 0.5612, 0.4992, 0.7206], ["O", 0.4577, 0.4732, 0.6471], ["Ti", 0.0575, 0.1769, 0.8535], ["O", 0.3683, 0.4093, 0.8051], ["O", 0.8365, 0.3283, 0.9173], ["Ti", 0.4807, 0.3467, 0.8218], ["Ta", 0.2886, 0.5423, 0.9369], ["O", 0.7911, 0.1389, 0.7381], ["O", 0.8327, 0.102, 0.8122], ["Ti", 0.9012, 0.0328, 0.9369], ["Ti", 0.3502, 0.5002, 0.6709], ["O", 0.4688, 0.3482, 0.7452], ["Ti", 0.8334, 0.3423, 0.7432], ["Ti", 0.6008, 0.0806, 0.7173], ["O", 0.9794, 0.9053, 0.9153], ["Ti", 0.9103, 0.3248, 0.8202], ["O", 0.5898, 0.6724, 0.7904], ["Ti", 0.8455, 0.6026, 0.8241], ["O", 0.8441, 0.6535, 0.6486], ["O", 0.4683, 0.5785, 0.7019], ["O", 0.5505, 0.1186, 0.9012], ["O", 0.7724, 0.9323, 0.7639], ["O", 0.88, 0.3735, 0.6996], ["O", 0.1672, 0.374, 0.6479], ["O", 0.1244, 0.1772, 0.8177], ["O", 0.3064, 0.0392, 0.751], ["O", 0.8102, 0.6095, 0.9632], ["O", 0.4688, 0.1266, 0.7025], ["Ta", 0.8135, 0.4691, 0.9405], ["O", 0.463, 0.7589, 0.9214], ["O", 0.9388, 0.6846, 0.6979], ["O", 0.8461, 0.9077, 0.7004], ["O", 0.798, 0.2705, 0.7824], ["O", 0.4624, 0.9542, 0.648], ["O", 0.3055, 0.2936, 0.6973], ["O", 0.4928, 0.582, 0.961], ["O", 0.8876, 0.7158, 0.856], ["O", 0.2581, 0.4115, 0.7514], ["O", 0.6432, 0.3217, 0.9583], ["O", 0.4775, 0.4854, 0.8542], ["O", 0.1474, 0.7653, 0.7353], ["O", 0.5133, 0.0157, 0.9524], ["Ti", 0.1496, 0.9744, 0.9397], ["Ti", 0.0119, 0.8408, 0.6708], ["O", 0.034, 0.0332, 0.9628], ["O", 0.5871, 0.9381, 0.807], ["O", 0.4632, 0.2433, 0.8566], ["O", 0.1667, 0.4421, 0.6986], ["O", 0.2157, 0.2419, 0.8767], ["Ti", 0.176, 0.3027, 0.7218], ["Ta", 0.5411, 0.1204, 0.8589], ["Ta", 0.002, 0.3406, 0.6743], ["O", 0.4837, 0.3158, 0.9135], ["O", 0.9915, 0.1786, 0.9135], ["O", 0.3152, 0.8067, 0.7798], ["O", 0.3935, 0.9694, 0.8383], ["O", 0.8787, 0.1643, 0.9609], ["O", 0.3388, 0.1534, 0.6482], ["Ti", 0.8059, 0.4931, 0.6713], ["O", 0.6649, 0.8629, 0.6497], ["O", 0.875, 0.5918, 0.9081], ["O", 0.7074, 0.2213, 0.8407], ["O", 0.4781, 0.2187, 0.7961], ["Ti", 0.5594, 0.9536, 0.9151], ["Ti", 0.5003, 0.8581, 0.672], ["Ti", 0.1817, 0.3104, 0.7874], ["O", 0.656, 0.2751, 0.7357], ["O", 0.6929, 0.6918, 0.9062], ["O", 0.9298, 0.4985, 0.8244], ["O", 0.879, 0.1776, 0.6482]]}, "structure_after_r2scan": {"lattice_angstrom": [[9.567, 5.524, 0.0], [-9.567, 5.524, 0.0], [0.0, 0.0, 46.077]], "sites_fractional": [["Ga", 0.999, 0.4994, 0.6095], ["Ga", 0.1654, 0.8331, 0.6085], ["Ga", 0.9963, 0.9961, 0.6086], ["Ga", 0.167, 0.3368, 0.6088], ["Ga", 0.3375, 0.6662, 0.611], ["Ga", 0.3338, 0.1661, 0.6089], ["Ga", 0.498, 0.4964, 0.6084], ["Ga", 0.6662, 0.8341, 0.6093], ["Ga", 0.4959, 0.9965, 0.6083], ["Ga", 0.6688, 0.3346, 0.6086], ["Ga", 0.8344, 0.6644, 0.6087], ["Ga", 0.8372, 0.169, 0.6083], ["N", 0.1698, 0.6661, 0.5968], ["N", 0.3317, 0.9989, 0.5946], ["N", 0.1647, 0.1664, 0.5963], ["N", 0.3338, 0.5016, 0.5945], ["N", 0.4994, 0.8312, 0.5949], ["N", 0.5009, 0.3317, 0.5948], ["N", 0.6665, 0.6665, 0.5962], ["N", 0.8321, 0.9998, 0.5947], ["N", 0.666, 0.1642, 0.5962], ["N", 0.8353, 0.5, 0.594], ["N", 0.9988, 0.8324, 0.5942], ["N", 0.0005, 0.3351, 0.5943], ["Ga", 0.1675, 0.6663, 0.5535], ["Ga", 0.333, 0.9998, 0.5525], ["Ga", 0.1663, 0.1668, 0.5532], ["Ga", 0.3333, 0.5008, 0.5526], ["Ga", 0.4996, 0.8324, 0.5528], ["Ga", 0.5003, 0.3332, 0.5526], ["Ga", 0.6669, 0.6669, 0.5532], ["Ga", 0.8331, 0.9999, 0.5526], ["Ga", 0.6666, 0.1664, 0.553], ["Ga", 0.834, 0.5003, 0.5524], ["Ga", 0.9997, 0.8331, 0.5524], ["Ga", 0.0003, 0.334, 0.5524], ["N", 0.0, 0.5, 0.5387], ["N", 0.1667, 0.8333, 0.5387], ["N", 0.0, 0.0, 0.5387], ["N", 0.1667, 0.3333, 0.5387], ["N", 0.3333, 0.6667, 0.5387], ["N", 0.3333, 0.1667, 0.5387], ["N", 0.5, 0.5, 0.5387], ["N", 0.6667, 0.8333, 0.5387], ["N", 0.5, 0.0, 0.5387], ["N", 0.6667, 0.3333, 0.5387], ["N", 0.8333, 0.6667, 0.5387], ["N", 0.8333, 0.1667, 0.5387], ["Ga", 0.0, 0.5, 0.4962], ["Ga", 0.1667, 0.8333, 0.4962], ["Ga", 0.0, 0.0, 0.4962], ["Ga", 0.1667, 0.3333, 0.4962], ["Ga", 0.3333, 0.6667, 0.4962], ["Ga", 0.3333, 0.1667, 0.4962], ["Ga", 0.5, 0.5, 0.4962], ["Ga", 0.6667, 0.8333, 0.4962], ["Ga", 0.5, 0.0, 0.4962], ["Ga", 0.6667, 0.3333, 0.4962], ["Ga", 0.8333, 0.6667, 0.4962], ["Ga", 0.8333, 0.1667, 0.4962], ["N", 0.1667, 0.6667, 0.4823], ["N", 0.3333, 1.0, 0.4823], ["N", 0.1667, 0.1667, 0.4823], ["N", 0.3333, 0.5, 0.4823], ["N", 0.5, 0.8333, 0.4823], ["N", 0.5, 0.3333, 0.4823], ["N", 0.6667, 0.6667, 0.4823], ["N", 0.8333, 1.0, 0.4823], ["N", 0.6667, 0.1667, 0.4823], ["N", 0.8333, 0.5, 0.4823], ["N", 0.0, 0.8333, 0.4823], ["N", 1.0, 0.3333, 0.4823], ["Ga", 0.1667, 0.6667, 0.4398], ["Ga", 0.3333, 1.0, 0.4398], ["Ga", 0.1667, 0.1667, 0.4398], ["Ga", 0.3333, 0.5, 0.4398], ["Ga", 0.5, 0.8333, 0.4398], ["Ga", 0.5, 0.3333, 0.4398], ["Ga", 0.6667, 0.6667, 0.4398], ["Ga", 0.8333, 1.0, 0.4398], ["Ga", 0.6667, 0.1667, 0.4398], ["Ga", 0.8333, 0.5, 0.4398], ["Ga", 0.0, 0.8333, 0.4398], ["Ga", 1.0, 0.3333, 0.4398], ["N", 0.0, 0.5, 0.4259], ["N", 0.1667, 0.8333, 0.4259], ["N", 0.0, 0.0, 0.4259], ["N", 0.1667, 0.3333, 0.4259], ["N", 0.3333, 0.6667, 0.4259], ["N", 0.3333, 0.1667, 0.4259], ["N", 0.5, 0.5, 0.4259], ["N", 0.6667, 0.8333, 0.4259], ["N", 0.5, 0.0, 0.4259], ["N", 0.6667, 0.3333, 0.4259], ["N", 0.8333, 0.6667, 0.4259], ["N", 0.8333, 0.1667, 0.4259], ["Ga", 0.0, 0.5, 0.3835], ["Ga", 0.1667, 0.8333, 0.3835], ["Ga", 0.0, 0.0, 0.3835], ["Ga", 0.1667, 0.3333, 0.3835], ["Ga", 0.3333, 0.6667, 0.3835], ["Ga", 0.3333, 0.1667, 0.3835], ["Ga", 0.5, 0.5, 0.3835], ["Ga", 0.6667, 0.8333, 0.3835], ["Ga", 0.5, 0.0, 0.3835], ["Ga", 0.6667, 0.3333, 0.3835], ["Ga", 0.8333, 0.6667, 0.3835], ["Ga", 0.8333, 0.1667, 0.3835], ["N", 0.1667, 0.6667, 0.3696], ["N", 0.3333, 1.0, 0.3696], ["N", 0.1667, 0.1667, 0.3696], ["N", 0.3333, 0.5, 0.3696], ["N", 0.5, 0.8333, 0.3696], ["N", 0.5, 0.3333, 0.3696], ["N", 0.6667, 0.6667, 0.3696], ["N", 0.8333, 1.0, 0.3696], ["N", 0.6667, 0.1667, 0.3696], ["N", 0.8333, 0.5, 0.3696], ["N", 0.0, 0.8333, 0.3696], ["N", 1.0, 0.3333, 0.3696], ["H", 0.3333, 1.0, 0.3474], ["H", 0.1667, 0.1667, 0.3474], ["H", 0.3333, 0.5, 0.3474], ["H", 0.5, 0.8333, 0.3474], ["H", 0.6667, 0.6667, 0.3474], ["H", 0.6667, 0.1667, 0.3474], ["H", 0.8333, 0.5, 0.3474], ["H", 0.0, 0.8333, 0.3474], ["H", 1.0, 0.3333, 0.3474], ["Ga", 0.9976, 0.4989, 0.0018], ["Ga", 0.1645, 0.8326, 0.9999], ["Ga", 0.0024, 0.003, 0.0022], ["Ga", 0.1686, 0.3375, 0.0001], ["Ga", 0.3306, 0.6695, 0.0016], ["Ga", 0.3315, 0.1657, 0.0003], ["Ga", 0.4998, 0.5115, 0.9986], ["Ga", 0.6746, 0.835, 0.0011], ["Ga", 0.5016, 0.0001, 0.9938], ["Ga", 0.662, 0.3322, 0.9995], ["Ga", 0.8318, 0.6637, 0.0009], ["Ga", 0.8374, 0.1678, 1.0], ["N", 0.1617, 0.6673, 0.0148], ["N", 0.3372, 0.9989, 0.0126], ["N", 0.1696, 0.1719, 0.0144], ["N", 0.3331, 0.5032, 0.0146], ["N", 0.5045, 0.8378, 0.0117], ["N", 0.4975, 0.3387, 0.0121], ["N", 0.6675, 0.6664, 0.0148], ["N", 0.8362, 0.0032, 0.0151], ["N", 0.6658, 0.165, 0.0116], ["N", 0.8294, 0.4952, 0.0151], ["N", 0.9978, 0.8329, 0.0142], ["N", 0.0017, 0.3341, 0.0144], ["Ga", 0.1656, 0.6669, 0.0568], ["Ga", 0.3348, 0.9995, 0.0554], ["Ga", 0.1676, 0.1681, 0.0566], ["Ga", 0.3335, 0.5001, 0.0564], ["Ga", 0.5011, 0.8354, 0.0553], ["Ga", 0.4998, 0.3349, 0.0555], ["Ga", 0.6665, 0.6661, 0.0566], ["Ga", 0.8337, 0.0006, 0.0569], ["Ga", 0.6659, 0.1657, 0.055], ["Ga", 0.8325, 0.4991, 0.0567], ["Ga", 0.9996, 0.8328, 0.0564], ["Ga", 0.0004, 0.3332, 0.0565], ["N", 0.0, 0.5, 0.0703], ["N", 0.1667, 0.8333, 0.0703], ["N", 0.0, 0.0, 0.0703], ["N", 0.1667, 0.3333, 0.0703], ["N", 0.3333, 0.6667, 0.0703], ["N", 0.3333, 0.1667, 0.0703], ["N", 0.5, 0.5, 0.0703], ["N", 0.6667, 0.8333, 0.0703], ["N", 0.5, 0.0, 0.0703], ["N", 0.6667, 0.3333, 0.0703], ["N", 0.8333, 0.6667, 0.0703], ["N", 0.8333, 0.1667, 0.0703], ["Ga", 0.0, 0.5, 0.1127], ["Ga", 0.1667, 0.8333, 0.1127], ["Ga", 0.0, 0.0, 0.1127], ["Ga", 0.1667, 0.3333, 0.1127], ["Ga", 0.3333, 0.6667, 0.1127], ["Ga", 0.3333, 0.1667, 0.1127], ["Ga", 0.5, 0.5, 0.1127], ["Ga", 0.6667, 0.8333, 0.1127], ["Ga", 0.5, 0.0, 0.1127], ["Ga", 0.6667, 0.3333, 0.1127], ["Ga", 0.8333, 0.6667, 0.1127], ["Ga", 0.8333, 0.1667, 0.1127], ["N", 0.1667, 0.6667, 0.1266], ["N", 0.3333, 1.0, 0.1266], ["N", 0.1667, 0.1667, 0.1266], ["N", 0.3333, 0.5, 0.1266], ["N", 0.5, 0.8333, 0.1266], ["N", 0.5, 0.3333, 0.1266], ["N", 0.6667, 0.6667, 0.1266], ["N", 0.8333, 1.0, 0.1266], ["N", 0.6667, 0.1667, 0.1266], ["N", 0.8333, 0.5, 0.1266], ["N", 0.0, 0.8333, 0.1266], ["N", 1.0, 0.3333, 0.1266], ["Ga", 0.1667, 0.6667, 0.1691], ["Ga", 0.3333, 1.0, 0.1691], ["Ga", 0.1667, 0.1667, 0.1691], ["Ga", 0.3333, 0.5, 0.1691], ["Ga", 0.5, 0.8333, 0.1691], ["Ga", 0.5, 0.3333, 0.1691], ["Ga", 0.6667, 0.6667, 0.1691], ["Ga", 0.8333, 1.0, 0.1691], ["Ga", 0.6667, 0.1667, 0.1691], ["Ga", 0.8333, 0.5, 0.1691], ["Ga", 0.0, 0.8333, 0.1691], ["Ga", 1.0, 0.3333, 0.1691], ["N", 0.0, 0.5, 0.183], ["N", 0.1667, 0.8333, 0.183], ["N", 0.0, 0.0, 0.183], ["N", 0.1667, 0.3333, 0.183], ["N", 0.3333, 0.6667, 0.183], ["N", 0.3333, 0.1667, 0.183], ["N", 0.5, 0.5, 0.183], ["N", 0.6667, 0.8333, 0.183], ["N", 0.5, 0.0, 0.183], ["N", 0.6667, 0.3333, 0.183], ["N", 0.8333, 0.6667, 0.183], ["N", 0.8333, 0.1667, 0.183], ["Ga", 0.0, 0.5, 0.2255], ["Ga", 0.1667, 0.8333, 0.2255], ["Ga", 0.0, 0.0, 0.2255], ["Ga", 0.1667, 0.3333, 0.2255], ["Ga", 0.3333, 0.6667, 0.2255], ["Ga", 0.3333, 0.1667, 0.2255], ["Ga", 0.5, 0.5, 0.2255], ["Ga", 0.6667, 0.8333, 0.2255], ["Ga", 0.5, 0.0, 0.2255], ["Ga", 0.6667, 0.3333, 0.2255], ["Ga", 0.8333, 0.6667, 0.2255], ["Ga", 0.8333, 0.1667, 0.2255], ["N", 0.1667, 0.6667, 0.2394], ["N", 0.3333, 1.0, 0.2394], ["N", 0.1667, 0.1667, 0.2394], ["N", 0.3333, 0.5, 0.2394], ["N", 0.5, 0.8333, 0.2394], ["N", 0.5, 0.3333, 0.2394], ["N", 0.6667, 0.6667, 0.2394], ["N", 0.8333, 1.0, 0.2394], ["N", 0.6667, 0.1667, 0.2394], ["N", 0.8333, 0.5, 0.2394], ["N", 0.0, 0.8333, 0.2394], ["N", 1.0, 0.3333, 0.2394], ["H", 0.3333, 1.0, 0.2615], ["H", 0.1667, 0.1667, 0.2615], ["H", 0.3333, 0.5, 0.2615], ["H", 0.5, 0.8333, 0.2615], ["H", 0.6667, 0.6667, 0.2615], ["H", 0.6667, 0.1667, 0.2615], ["H", 0.8333, 0.5, 0.2615], ["H", 0.0, 0.8333, 0.2615], ["H", 1.0, 0.3333, 0.2615], ["O", 0.9826, 0.478, 0.6497], ["O", 0.6996, 0.3591, 0.6475], ["O", 0.5388, 0.0387, 0.7558], ["Ti", 0.9788, 0.3213, 0.9318], ["O", 0.3758, 0.6736, 0.8277], ["Ti", 0.3258, 0.8909, 0.7443], ["O", 0.3153, 0.1352, 0.9608], ["O", 0.1783, 0.3718, 0.9599], ["Ti", 0.4494, 0.157, 0.9316], ["O", 0.0637, 0.3724, 0.7948], ["O", 0.2911, 0.6656, 0.9635], ["O", 0.9547, 0.8772, 0.7467], ["Ti", 0.3927, 0.3624, 0.8848], ["O", 0.7332, 0.8408, 0.9629], ["Ti", 0.8299, 0.004, 0.6707], ["O", 0.9974, 0.3027, 0.8508], ["Ti", 0.5039, 0.6199, 0.8248], ["O", 0.7165, 0.9525, 0.9191], ["Ti", 0.7244, 0.9625, 0.8426], ["O", 0.9891, 0.1815, 0.6973], ["Ti", 0.9614, 0.7072, 0.7367], ["O", 0.4394, 0.882, 0.71], ["O", 0.6549, 0.4908, 0.8193], ["O", 0.7243, 0.6432, 0.7401], ["O", 0.1361, 0.8289, 0.6477], ["O", 0.9566, 0.4606, 0.9621], ["O", 0.6587, 0.7776, 0.8393], ["Ti", 0.9162, 0.0121, 0.7362], ["O", 0.6742, 0.0238, 0.6868], ["O", 0.3844, 0.4906, 0.9084], ["O", 0.288, 0.0243, 0.9134], ["O", 0.6653, 0.4711, 0.6946], ["O", 0.3754, 0.673, 0.6526], ["O", 0.8737, 0.7175, 0.7927], ["Ti", 0.7206, 0.0736, 0.7782], ["Ti", 0.8667, 0.737, 0.8942], ["Ti", 0.6083, 0.7248, 0.9351], ["O", 0.9041, 0.529, 0.7501], ["O", 0.8885, 0.0118, 0.8604], ["O", 0.1467, 0.988, 0.6926], ["Ti", 0.3201, 0.1381, 0.6855], ["O", 0.1399, 0.8366, 0.9605], ["Ti", 0.4001, 0.8397, 0.8137], ["O", 0.127, 0.4845, 0.9153], ["O", 0.0737, 0.1704, 0.7521], ["O", 0.9542, 0.9566, 0.6483], ["Ti", 0.4808, 0.2012, 0.7572], ["Ti", 0.7514, 0.7517, 0.772], ["O", 0.5954, 0.9639, 0.8701], ["Ti", 0.5698, 0.5065, 0.7205], ["O", 0.4615, 0.4753, 0.6472], ["Ti", 0.0563, 0.1767, 0.8527], ["O", 0.3655, 0.4046, 0.8046], ["O", 0.8334, 0.3251, 0.9172], ["Ti", 0.4778, 0.3447, 0.8214], ["Ta", 0.2871, 0.536, 0.9368], ["O", 0.7923, 0.1395, 0.7377], ["O", 0.8302, 0.1026, 0.8114], ["Ti", 0.8985, 0.0296, 0.9367], ["Ti", 0.3543, 0.503, 0.6709], ["O", 0.478, 0.3552, 0.7449], ["Ti", 0.835, 0.3453, 0.7428], ["Ti", 0.6006, 0.0831, 0.7162], ["O", 0.9776, 0.9028, 0.9152], ["Ti", 0.9038, 0.3204, 0.8198], ["O", 0.5818, 0.6661, 0.7874], ["Ti", 0.8415, 0.6041, 0.824], ["O", 0.8498, 0.6542, 0.6483], ["O", 0.4734, 0.5816, 0.7017], ["O", 0.5467, 0.1133, 0.9005], ["O", 0.7707, 0.9327, 0.7641], ["O", 0.8839, 0.3773, 0.6992], ["O", 0.1707, 0.3761, 0.6479], ["O", 0.1208, 0.1746, 0.8169], ["O", 0.3106, 0.0468, 0.7501], ["O", 0.813, 0.6109, 0.9628], ["O", 0.4697, 0.1284, 0.7013], ["Ta", 0.8121, 0.4671, 0.9404], ["O", 0.4637, 0.7559, 0.9211], ["O", 0.9422, 0.6883, 0.6977], ["O", 0.8406, 0.9128, 0.7013], ["O", 0.7919, 0.2698, 0.7818], ["O", 0.4617, 0.9545, 0.6476], ["O", 0.3059, 0.2956, 0.6973], ["O", 0.4925, 0.5778, 0.9606], ["O", 0.8862, 0.7163, 0.856], ["O", 0.2627, 0.4158, 0.7518], ["O", 0.6421, 0.3217, 0.9584], ["O", 0.4712, 0.483, 0.8538], ["O", 0.1463, 0.7722, 0.7356], ["O", 0.5119, 0.0153, 0.9521], ["Ti", 0.1476, 0.9723, 0.9397], ["Ti", 0.0162, 0.8408, 0.6702], ["O", 0.0321, 0.0305, 0.9627], ["O", 0.584, 0.9398, 0.806], ["O", 0.4622, 0.2418, 0.8561], ["O", 0.1712, 0.447, 0.6986], ["O", 0.2143, 0.2395, 0.876], ["Ti", 0.1798, 0.3083, 0.7221], ["Ta", 0.5371, 0.116, 0.8584], ["Ta", 0.0063, 0.3435, 0.6743], ["O", 0.4848, 0.3128, 0.9129], ["O", 0.9898, 0.1761, 0.9134], ["O", 0.3153, 0.8124, 0.7796], ["O", 0.3878, 0.9647, 0.8386], ["O", 0.8771, 0.1621, 0.9608], ["O", 0.3375, 0.1561, 0.6481], ["Ti", 0.811, 0.4944, 0.6711], ["O", 0.6656, 0.8647, 0.6495], ["O", 0.8736, 0.587, 0.9075], ["O", 0.7047, 0.2166, 0.8404], ["O", 0.4839, 0.2204, 0.796], ["Ti", 0.5581, 0.9499, 0.9143], ["Ti", 0.5016, 0.8599, 0.6715], ["Ti", 0.1771, 0.3092, 0.7868], ["O", 0.6584, 0.2773, 0.7342], ["O", 0.6914, 0.6881, 0.9057], ["O", 0.917, 0.4923, 0.8238], ["O", 0.8829, 0.1799, 0.6479]]}, "definitions": "The barrier for holes is the channel's valence edge less the insulator's, and that for electrons is the insulator's conduction edge less the channel's. By our own rule, the glass's valence edge passes over one filled level for every 20 anions, which in oxides usually puts it 0.2 to 0.7 eV under the highest, and with nitrogen can put it further. Its conduction edge passes over up to as many empty levels that are spread over fewer than ten atoms.", "run_times": ["r²SCAN and HSE06 on the channel's crystal (4 atoms): 11 s on 16 vCPUs (Intel Xeon).", "melt, quench and vibrations of the glass with PET-MAD, 6 runs (107 atoms): 2,342 to 2,543 s each on 4 vCPUs (AMD EPYC).", "r²SCAN relaxation of the glass in the DFT code, 6 runs (107 atoms): 296 to 766 s each on 16 vCPUs (AMD EPYC).", "levels of the glass in the DFT code, once with HSE06 and twice with dielectric-dependent PBE0, 6 runs (107 atoms): 340 to 568 s each on 16 vCPUs (AMD EPYC, Intel Xeon).", "melt and quench of the insulator on the channel with PET-MAD, 10 runs (287 atoms): 1,378 to 2,282 s each on 16 vCPUs (AMD EPYC).", "r²SCAN relaxation of the stack in the DFT code, 10 runs (377 atoms): 368 to 902 s each on 16 vCPUs (AMD EPYC, Intel Xeon)."]}